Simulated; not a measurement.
{"formula": "HfCo2Ni", "space_group": "P4/mmm", "property": "Bader charges", "method": {"name": "r²SCAN, with Bader's analysis of the density", "program": "our DFT code", "known_error": "In our tests on over 100 crystals, our DFT code's and VASP's mean charges of an element differed by 0.01 e in the median, and by about 0.3 e at most, in perchlorates, where our DFT code's match a calculation with all the electrons."}, "notes": ["A Bader charge is not an oxidation state: in a salt it's usually smaller, and in an alloy it also counts how the atoms share the space.", "Our own script averages the atoms' charges, and gives any maximum of the density on a bond between two like atoms of a non-metal or metalloid to those atoms.", "Electrons between the atoms, as in an electride, count as an atom's unless the density has a maximum there.", "The values leave out spin–orbit coupling.", "The remaining notes are on the crystal's structure and ground state.", "r²SCAN puts the magnetic metals Cr, Fe and Co too low in energy beside many of their compounds, so one that has been made can seem unstable, most of all where that element is among its competing phases.", "r²SCAN can give a metal moments that are too large, or that the real one lacks, and can choose the wrong order."], "values": {"mean_charges_e": {"Hf": 1.53, "Co": -0.42, "Ni": -0.7}, "mean_basin_volumes_Å3": {"Hf": 12.0, "Co": 12.9, "Ni": 13.3}}, "structure": {"cell": {"a": 3.649, "c": 3.84}, "sites": [["Hf", "1a", 0, 0, 0], ["Co", "2e", 0, 0.5, 0.5], ["Ni", "1c", 0.5, 0.5, 0]], "relaxed_in": "r²SCAN", "starting_structure": "a calculated one from the Alexandria database"}, "ground_state": {"method": "r²SCAN", "program": "our DFT code", "energy_above_hull_meV_per_atom": 95, "magnetic_order": "ferromagnetic"}, "run_times": {"this_property": ["Our DFT code, r²SCAN single point with Bader charges (4 atoms, 3,888 k-points, spin-polarised): 1.7 min on 4 vCPUs (AMD EPYC)."]}}